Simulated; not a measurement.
{"formula": "BaSrCoWO6", "space_group": "R3m", "property": "refractive index and optical absorption", "method": {"name": "r²SCAN+U by independent particles, moved to HSE06's gap, without excitons, local fields, phonons or spin–orbit coupling", "program": "dft", "known_error": "We have no test on magnets, and in our tests on 54 other crystals with direct gaps over 1.2 eV, it missed the refractive index measured below the gap by 3% on average."}, "notes": ["In a magnet one shift for all transitions is crude, and those within an ion's own shell, which colour many such crystals, are missing. If p, d or f levels of W form a band edge, spin–orbit coupling mixes them, which can brighten a weak or forbidden transition, though not one that parity forbids, and can shrink the spread between polarisations.", "The onsets share the error of HSE06's gap. In our tests on 44 magnetic insulators of 3d metals, HSE06 missed the measured gap, mostly an edge of absorption, by 0.7 eV on average, and was usually too wide.", "The remaining notes are on the crystal's structure and ground state.", "In our tests on oxides, the gap in r²SCAN with a U missed measured ones by 0.5 eV on average, and was about as often too wide as too narrow.", "r²SCAN+U can choose the wrong magnetic order, or give one to a crystal that really has none.", "With a U, an order of the d orbitals can distort a crystal far more than it really does."], "caution": "Some of these results are doubtful; see the notes after them.", "structure": {"cell": {"a": 5.68, "c": 13.939}, "sites": [["Ba", "3a", 0, 0, 0], ["Sr", "3a", 0, 0, 0.4983], ["Co", "3a", 0, 0, 0.7494], ["W", "3a", 0, 0, 0.2495], ["O", "9b", 0.1591, 0.8409, 0.3295], ["O", "9b", 0.1741, 0.8259, 0.8365]], "relaxed_in": "r²SCAN+U (U = 2.3 eV on Co and 3 eV on W)", "starting_structure": "a calculated one from the Materials Project"}, "values": {"refractive_index_at_long_wavelengths": 2.17, "electronic_permittivity": 4.72, "refractive_index_at_589_nm": 2.25, "abbe_number": 20, "onset_of_direct_absorption_at_1_per_μm_eV": 3.65, "onset_above_band_gap_eV": 0.47, "onset_of_direct_absorption_at_10_per_μm_eV": 4.04, "direct_absorption_at_589_nm_per_μm": 0, "efficiency_of_an_ideal_solar_cell_0.5_μm_thick_by_direct_absorption_percent": 0.9}, "ground_state": {"method": "r²SCAN+U", "program": "dft", "energy_above_hull_meV_per_atom": 12, "magnetic_order": "antiferromagnetic"}, "notes_on_the_results": {"notes": ["Every transition is moved up by 0.65 eV, which makes the least direct gap 3.46 eV, as in HSE06. The band gap in HSE06 is 3.18 eV, and without phonons nothing is absorbed between the two.", "The transition across r²SCAN+U's least direct gap is forbidden or nearly so: its Kane energy 2|p|²/m is under 0.01 eV. The first transition at that point whose mean Kane energy is 1 eV or more lies 1.60 eV higher.", "Some polarisation reaches 1 per μm at 3.50 eV, and at 3.72 eV all of them do, a spread of 0.22 eV. By axis, it is first reached at 3.53 eV across c and 3.62 eV along c. In between, the strongest absorption falls back to 1.3 per μm, at 3.62 eV.", "Up to 10 eV, the mean ε₂, smoothed by 0.1 eV, has peaks of 2.5 at 4.3 eV, 9.1 at 5.9 eV and 4.9 at 9.2 eV.", "Sunlight (AM1.5G) offers 1.1 mA/cm² above the band gap of 3.18 eV, of which a film 500 nm thick on a mirror, with no reflection at its front, absorbs 0.3 by direct transitions. With only the radiative loss of a perfect absorber with that gap, a film's efficiency would be 0.9%.", "The order of its spins splits polarisations that the given structure makes alike, so the spread of the onsets is unsure, and the birefringence may owe something to that order.", "The remaining notes are on the crystal's structure and ground state.", "The crystal's structure is within 0.1 Å of space group F-43m.", "The crystal's relaxation began in space group F-43m with 10 atoms in the primitive cell, and didn't keep that symmetry."]}, "run_times": {"this_property": ["HSE06 single point with band energies (20 atoms, 30 k-points, bands at 4 k-points, spin-polarised): 85 s on 16 vCPUs (AMD EPYC).", "r²SCAN+U single point with independent-particle optics (20 atoms, 200 k-points, 185 bands, k·p interpolation between the k-points, spin-polarised): 3.1 min on 16 vCPUs (AMD EPYC).", "r²SCAN+U single point with independent-particle optics (20 atoms, 200 k-points, 1 k-point for the optics, 71 empty bands, spin-polarised): 2.5 min on 16 vCPUs (AMD EPYC).", "Together these used 1.9 vCPU-hours."]}}